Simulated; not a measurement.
{"material": "amorphous Al₀.₉Si₀.₁O₀.₃₄N₀.₈ on 4H-SiC", "family": "amorphous insulators on GaN and silicon carbide", "design": {"channel": "4H-SiC", "host": "Al", "guest": "Si", "share": 0.1, "nitrogen": 0.7}, "what": "one periodic stack of amorphous Al₀.₉Si₀.₁O₀.₃₄N₀.₈ and 4H-SiC(0001), with two interfaces", "formula": "Al55C120H24N55O24Si126", "method": "Quenched from the melt with the learned potential PET-MAD, and partly relaxed in r²SCAN with the channel's inner planes held. The barriers use this stack's line-up, HSE06 edges for the channel, and dielectric-dependent PBE0 edges for the vibrating glass. The channel is two mirrored halves, whose backs are capped with hydrogen and face each other across a gap.", "check_against_measurements": {"summary": "Barriers for holes were compared with 18 photoemission values from three groups, mostly of simple oxides on GaN. A change of insulator within one group's values was 0.63 eV off, against 1.03 eV for predicting no change, but among the metal oxides alone it was hardly better than predicting no change. Barriers for electrons failed the same check (1.6 eV off, no better than no change), and oxynitrides, the interface's own dipole and the other properties are unchecked.", "properties": {"barrier for holes": {"bar": "missed, with an error in a change of 0.63 eV, where 0.5 was allowed and predicting no change gives 1.03", "least_change_taken_as_resolved": "0.65 eV"}}, "failed": {"barrier for electrons": "an error in a change of 1.63 eV, against a bar of 0.50 and 1.60 for predicting no change"}}, "known_limit": "Against 12 measured cases on GaN and SiC, ten of this method's conduction edges were within about 0.8 eV, as often high as low. MgO's was about 3 eV too low, and that of an oxide of Al and Ti 1.5 eV too high. So a change in the barrier for electrons between insulators was no better than predicting none.", "caveats": ["By our own rule, a cell is partly crystallised if its cations' strongest Bragg peak is over half a perfect crystal's. Glassy ones have 0.15 to 0.4 of it, and some lie between.", "The hybrid's gaps of these glasses can miss those of real films by about 2 eV either way. Silica's is 9.9 eV against a measured 8.9 (Afanas'ev and Stesmans, 2000), and MgO's barriers on GaN are 2.3 eV for holes and 0.1 for electrons, against a measured 1.2 and 2.8 (Supardan and colleagues, 2019)."], "quench_ps": 13.8, "partly_crystallised": false, "strongest_bragg_peak_of_the_cations": 0.141, "barriers_ev": {"electrons": 0.198, "holes": 1.184}, "r2scan_gap_at_one_k_point_ev": 2.643, "largest_force_left_ev_angstrom": 0.043, "structure_from_learned_potential": {"lattice_angstrom": [[9.228, 5.328, 0.0], [-9.228, 5.328, 0.0], [0.0, 0.0, 45.201]], "sites_fractional": [["Si", 0.0117, 0.5099, 0.6076], ["Si", 0.1695, 0.8443, 0.6053], ["Si", 0.0007, 0.0028, 0.6055], ["Si", 0.1649, 0.3346, 0.6049], ["Si", 0.334, 0.6688, 0.6063], ["Si", 0.3363, 0.1773, 0.6092], ["Si", 0.5046, 0.5061, 0.6063], ["Si", 0.6685, 0.8387, 0.6058], ["Si", 0.4988, 0.0042, 0.6066], ["Si", 0.6768, 0.3413, 0.6088], ["Si", 0.8352, 0.6721, 0.6054], ["Si", 0.8336, 0.1702, 0.6048], ["C", 0.172, 0.6739, 0.5925], ["C", 0.3367, 0.0113, 0.5926], ["C", 0.1691, 0.1707, 0.5925], ["C", 0.3337, 0.5019, 0.5925], ["C", 0.5, 0.8351, 0.5927], ["C", 0.5057, 0.3388, 0.5943], ["C", 0.6683, 0.6718, 0.592], ["C", 0.8334, 0.0039, 0.5917], ["C", 0.6681, 0.1714, 0.5925], ["C", 0.8411, 0.5072, 0.5932], ["C", 0.9989, 0.8363, 0.5912], ["C", 0.0006, 0.3378, 0.5923], ["Si", 0.1675, 0.6677, 0.5507], ["Si", 0.3342, 0.003, 0.551], ["Si", 0.1677, 0.1671, 0.5507], ["Si", 0.3334, 0.5003, 0.5505], ["Si", 0.4996, 0.8333, 0.5507], ["Si", 0.5009, 0.3335, 0.5516], ["Si", 0.6669, 0.6675, 0.5504], ["Si", 0.8328, 0.0003, 0.5502], ["Si", 0.6665, 0.1677, 0.5508], ["Si", 0.8349, 0.5013, 0.5511], ["Si", 0.9995, 0.8334, 0.5502], ["Si", 0.9997, 0.3341, 0.5504], ["C", 0.1667, 0.5, 0.5368], ["C", 0.3333, 0.8333, 0.5368], ["C", 0.1667, 1.0, 0.5368], ["C", 0.3333, 0.3333, 0.5368], ["C", 0.5, 0.6667, 0.5368], ["C", 0.5, 0.1667, 0.5368], ["C", 0.6667, 0.5, 0.5368], ["C", 0.8333, 0.8333, 0.5368], ["C", 0.6667, 1.0, 0.5368], ["C", 0.8333, 0.3333, 0.5368], ["C", 0.0, 0.6667, 0.5368], ["C", 0.0, 0.1667, 0.5368], ["Si", 0.1667, 0.5, 0.4949], ["Si", 0.3333, 0.8333, 0.4949], ["Si", 0.1667, 1.0, 0.4949], ["Si", 0.3333, 0.3333, 0.4949], ["Si", 0.5, 0.6667, 0.4949], ["Si", 0.5, 0.1667, 0.4949], ["Si", 0.6667, 0.5, 0.4949], ["Si", 0.8333, 0.8333, 0.4949], ["Si", 0.6667, 1.0, 0.4949], ["Si", 0.8333, 0.3333, 0.4949], ["Si", 0.0, 0.6667, 0.4949], ["Si", 0.0, 0.1667, 0.4949], ["C", 0.1667, 0.6667, 0.4809], ["C", 0.3333, 0.0, 0.4809], ["C", 0.1667, 0.1667, 0.4809], ["C", 0.3333, 0.5, 0.4809], ["C", 0.5, 0.8333, 0.4809], ["C", 0.5, 0.3333, 0.4809], ["C", 0.6667, 0.6667, 0.4809], ["C", 0.8333, 0.0, 0.4809], ["C", 0.6667, 0.1667, 0.4809], ["C", 0.8333, 0.5, 0.4809], ["C", 0.0, 0.8333, 0.4809], ["C", 0.0, 0.3333, 0.4809], ["Si", 0.1667, 0.6667, 0.4391], ["Si", 0.3333, 0.0, 0.4391], ["Si", 0.1667, 0.1667, 0.4391], ["Si", 0.3333, 0.5, 0.4391], ["Si", 0.5, 0.8333, 0.4391], ["Si", 0.5, 0.3333, 0.4391], ["Si", 0.6667, 0.6667, 0.4391], ["Si", 0.8333, 0.0, 0.4391], ["Si", 0.6667, 0.1667, 0.4391], ["Si", 0.8333, 0.5, 0.4391], ["Si", 0.0, 0.8333, 0.4391], ["Si", 0.0, 0.3333, 0.4391], ["C", 1.0, 0.5, 0.4254], ["C", 0.1667, 0.8333, 0.4254], ["C", 0.0, 0.0, 0.4254], ["C", 0.1667, 0.3333, 0.4254], ["C", 0.3333, 0.6667, 0.4254], ["C", 0.3333, 0.1667, 0.4254], ["C", 0.5, 0.5, 0.4254], ["C", 0.6667, 0.8333, 0.4254], ["C", 0.5, 1.0, 0.4254], ["C", 0.6667, 0.3333, 0.4254], ["C", 0.8333, 0.6667, 0.4254], ["C", 0.8333, 0.1667, 0.4254], ["Si", 1.0, 0.5, 0.3835], ["Si", 0.1667, 0.8333, 0.3835], ["Si", 0.0, 0.0, 0.3835], ["Si", 0.1667, 0.3333, 0.3835], ["Si", 0.3333, 0.6667, 0.3835], ["Si", 0.3333, 0.1667, 0.3835], ["Si", 0.5, 0.5, 0.3835], ["Si", 0.6667, 0.8333, 0.3835], ["Si", 0.5, 1.0, 0.3835], ["Si", 0.6667, 0.3333, 0.3835], ["Si", 0.8333, 0.6667, 0.3835], ["Si", 0.8333, 0.1667, 0.3835], ["C", 0.1667, 0.6667, 0.3695], ["C", 0.3333, 0.0, 0.3695], ["C", 0.1667, 0.1667, 0.3695], ["C", 0.3333, 0.5, 0.3695], ["C", 0.5, 0.8333, 0.3695], ["C", 0.5, 0.3333, 0.3695], ["C", 0.6667, 0.6667, 0.3695], ["C", 0.8333, 0.0, 0.3695], ["C", 0.6667, 0.1667, 0.3695], ["C", 0.8333, 0.5, 0.3695], ["C", 0.0, 0.8333, 0.3695], ["C", 0.0, 0.3333, 0.3695], ["H", 0.1667, 0.6667, 0.3458], ["H", 0.3333, 0.0, 0.3458], ["H", 0.1667, 0.1667, 0.3458], ["H", 0.3333, 0.5, 0.3458], ["H", 0.5, 0.8333, 0.3458], ["H", 0.5, 0.3333, 0.3458], ["H", 0.6667, 0.6667, 0.3458], ["H", 0.8333, 0.0, 0.3458], ["H", 0.6667, 0.1667, 0.3458], ["H", 0.8333, 0.5, 0.3458], ["H", 0.0, 0.8333, 0.3458], ["H", 0.0, 0.3333, 0.3458], ["Si", 0.0006, 0.5047, 0.9992], ["Si", 0.1692, 0.8395, 0.9985], ["Si", 0.9945, 0.9975, 0.9991], ["Si", 0.1656, 0.3332, 0.9995], ["Si", 0.3381, 0.6733, 0.9994], ["Si", 0.3329, 0.1676, 0.0015], ["Si", 0.5014, 0.4999, 0.0025], ["Si", 0.6652, 0.836, 0.0007], ["Si", 0.502, 0.0062, 0.9967], ["Si", 0.665, 0.3361, 0.0009], ["Si", 0.8338, 0.6684, 0.998], ["Si", 0.834, 0.1757, 0.9996], ["C", 0.169, 0.6711, 0.0131], ["C", 0.3354, 0.0024, 0.0136], ["C", 0.1632, 0.1648, 0.0135], ["C", 0.3342, 0.5032, 0.0137], ["C", 0.5014, 0.8393, 0.0132], ["C", 0.4994, 0.3342, 0.0155], ["C", 0.6681, 0.6694, 0.0138], ["C", 0.8319, 0.0046, 0.0132], ["C", 0.6658, 0.1697, 0.0135], ["C", 0.8329, 0.5029, 0.0132], ["C", 0.9992, 0.834, 0.0132], ["C", 0.0016, 0.3381, 0.0139], ["Si", 0.1671, 0.6675, 0.0552], ["Si", 0.3338, 0.9999, 0.0554], ["Si", 0.1654, 0.1657, 0.0555], ["Si", 0.333, 0.5007, 0.0557], ["Si", 0.5001, 0.8348, 0.0554], ["Si", 0.5, 0.3332, 0.0566], ["Si", 0.6676, 0.6674, 0.0558], ["Si", 0.8333, 0.0011, 0.0554], ["Si", 0.6661, 0.1667, 0.0554], ["Si", 0.8336, 0.501, 0.0554], ["Si", 1.0, 0.8333, 0.0552], ["Si", 0.0003, 0.3343, 0.0555], ["C", 0.1667, 0.5, 0.0695], ["C", 0.3333, 0.8333, 0.0695], ["C", 0.1667, 1.0, 0.0695], ["C", 0.3333, 0.3333, 0.0695], ["C", 0.5, 0.6667, 0.0695], ["C", 0.5, 0.1667, 0.0695], ["C", 0.6667, 0.5, 0.0695], ["C", 0.8333, 0.8333, 0.0695], ["C", 0.6667, 1.0, 0.0695], ["C", 0.8333, 0.3333, 0.0695], ["C", 0.0, 0.6667, 0.0695], ["C", 0.0, 0.1667, 0.0695], ["Si", 0.1667, 0.5, 0.1114], ["Si", 0.3333, 0.8333, 0.1114], ["Si", 0.1667, 1.0, 0.1114], ["Si", 0.3333, 0.3333, 0.1114], ["Si", 0.5, 0.6667, 0.1114], ["Si", 0.5, 0.1667, 0.1114], ["Si", 0.6667, 0.5, 0.1114], ["Si", 0.8333, 0.8333, 0.1114], ["Si", 0.6667, 1.0, 0.1114], ["Si", 0.8333, 0.3333, 0.1114], ["Si", 0.0, 0.6667, 0.1114], ["Si", 0.0, 0.1667, 0.1114], ["C", 0.1667, 0.6667, 0.1254], ["C", 0.3333, 0.0, 0.1254], ["C", 0.1667, 0.1667, 0.1254], ["C", 0.3333, 0.5, 0.1254], ["C", 0.5, 0.8333, 0.1254], ["C", 0.5, 0.3333, 0.1254], ["C", 0.6667, 0.6667, 0.1254], ["C", 0.8333, 0.0, 0.1254], ["C", 0.6667, 0.1667, 0.1254], ["C", 0.8333, 0.5, 0.1254], ["C", 0.0, 0.8333, 0.1254], ["C", 0.0, 0.3333, 0.1254], ["Si", 0.1667, 0.6667, 0.1671], ["Si", 0.3333, 0.0, 0.1671], ["Si", 0.1667, 0.1667, 0.1671], ["Si", 0.3333, 0.5, 0.1671], ["Si", 0.5, 0.8333, 0.1671], ["Si", 0.5, 0.3333, 0.1671], ["Si", 0.6667, 0.6667, 0.1671], ["Si", 0.8333, 0.0, 0.1671], ["Si", 0.6667, 0.1667, 0.1671], ["Si", 0.8333, 0.5, 0.1671], ["Si", 0.0, 0.8333, 0.1671], ["Si", 0.0, 0.3333, 0.1671], ["C", 1.0, 0.5, 0.1809], ["C", 0.1667, 0.8333, 0.1809], ["C", 0.0, 0.0, 0.1809], ["C", 0.1667, 0.3333, 0.1809], ["C", 0.3333, 0.6667, 0.1809], ["C", 0.3333, 0.1667, 0.1809], ["C", 0.5, 0.5, 0.1809], ["C", 0.6667, 0.8333, 0.1809], ["C", 0.5, 1.0, 0.1809], ["C", 0.6667, 0.3333, 0.1809], ["C", 0.8333, 0.6667, 0.1809], ["C", 0.8333, 0.1667, 0.1809], ["Si", 1.0, 0.5, 0.2228], ["Si", 0.1667, 0.8333, 0.2228], ["Si", 0.0, 0.0, 0.2228], ["Si", 0.1667, 0.3333, 0.2228], ["Si", 0.3333, 0.6667, 0.2228], ["Si", 0.3333, 0.1667, 0.2228], ["Si", 0.5, 0.5, 0.2228], ["Si", 0.6667, 0.8333, 0.2228], ["Si", 0.5, 1.0, 0.2228], ["Si", 0.6667, 0.3333, 0.2228], ["Si", 0.8333, 0.6667, 0.2228], ["Si", 0.8333, 0.1667, 0.2228], ["C", 0.1667, 0.6667, 0.2368], ["C", 0.3333, 0.0, 0.2368], ["C", 0.1667, 0.1667, 0.2368], ["C", 0.3333, 0.5, 0.2368], ["C", 0.5, 0.8333, 0.2368], ["C", 0.5, 0.3333, 0.2368], ["C", 0.6667, 0.6667, 0.2368], ["C", 0.8333, 0.0, 0.2368], ["C", 0.6667, 0.1667, 0.2368], ["C", 0.8333, 0.5, 0.2368], ["C", 0.0, 0.8333, 0.2368], ["C", 0.0, 0.3333, 0.2368], ["H", 0.1667, 0.6667, 0.2604], ["H", 0.3333, 0.0, 0.2604], ["H", 0.1667, 0.1667, 0.2604], ["H", 0.3333, 0.5, 0.2604], ["H", 0.5, 0.8333, 0.2604], ["H", 0.5, 0.3333, 0.2604], ["H", 0.6667, 0.6667, 0.2604], ["H", 0.8333, 0.0, 0.2604], ["H", 0.6667, 0.1667, 0.2604], ["H", 0.8333, 0.5, 0.2604], ["H", 0.0, 0.8333, 0.2604], ["H", 0.0, 0.3333, 0.2604], ["Al", 0.8598, 0.7312, 0.8143], ["N", 0.1712, 0.3332, 0.9618], ["N", 0.2861, 0.0031, 0.7972], ["N", 0.1694, 0.057, 0.9176], ["N", 0.0538, 0.149, 0.6995], ["N", 0.3138, 0.4083, 0.6903], ["N", 0.2961, 0.0651, 0.8565], ["Al", 0.5058, 0.6798, 0.6605], ["N", 0.8187, 0.636, 0.8513], ["N", 0.953, 0.9188, 0.8031], ["Al", 0.9601, 0.3432, 0.9389], ["N", 0.5292, 0.8079, 0.8989], ["Al", 0.4898, 0.3294, 0.945], ["Si", 0.5579, 0.7065, 0.8112], ["O", 0.2941, 0.3086, 0.8083], ["N", 0.8859, 0.0658, 0.7475], ["Al", 0.4515, 0.025, 0.7767], ["Si", 0.9903, 0.5093, 0.7096], ["N", 0.7883, 0.0432, 0.8589], ["O", 0.1778, 0.3399, 0.7543], ["N", 0.1732, 0.8596, 0.6417], ["Al", 0.9198, 0.5303, 0.775], ["Al", 0.4657, 0.9217, 0.8788], ["Al", 0.9152, 0.7179, 0.7226], ["N", 0.6707, 0.8438, 0.6457], ["Al", 0.8868, 0.7696, 0.8833], ["Al", 0.6508, 0.2606, 0.835], ["N", 0.4784, 0.4623, 0.7529], ["Al", 0.9404, 0.5616, 0.8525], ["Al", 0.5556, 0.0482, 0.7196], ["Al", 0.7792, 0.2132, 0.882], ["N", 0.4188, 0.8531, 0.8395], ["O", 0.7178, 0.085, 0.9136], ["N", 0.5077, 0.0146, 0.9584], ["N", 0.6539, 0.8822, 0.8023], ["N", 0.1356, 0.7013, 0.8496], ["O", 0.1697, 0.563, 0.7022], ["Al", 0.0978, 0.163, 0.9381], ["Al", 0.1769, 0.6705, 0.9473], ["Al", 0.3425, 0.9787, 0.6639], ["Al", 0.3356, 0.4443, 0.7795], ["Al", 0.6597, 0.1924, 0.9366], ["Al", 0.6823, 0.8528, 0.7099], ["Al", 0.1292, 0.1608, 0.6611], ["N", 0.3469, 0.6747, 0.9603], ["O", 0.8346, 0.2023, 0.9637], ["Si", 0.6468, 0.5351, 0.7693], ["N", 0.6591, 0.6228, 0.802], ["Al", 0.2171, 0.2718, 0.7207], ["Al", 0.6248, 0.5271, 0.8398], ["Al", 0.7373, 0.5161, 0.6684], ["Al", 0.4827, 0.5268, 0.7149], ["N", 0.9211, 0.6056, 0.6901], ["Al", 0.8353, 0.9825, 0.787], ["N", 0.3276, 0.8807, 0.909], ["N", 0.525, 0.3292, 0.8429], ["O", 0.566, 0.6537, 0.8497], ["N", 0.3988, 0.9043, 0.7425], ["Al", 0.0928, 0.7087, 0.6664], ["Al", 0.6632, 0.0127, 0.6583], ["Al", 0.8854, 0.1619, 0.7106], ["Al", 0.3286, 0.746, 0.7145], ["O", 0.492, 0.4805, 0.9656], ["N", 0.5674, 0.425, 0.6941], ["N", 0.3258, 0.1989, 0.6494], ["O", 0.1519, 0.3263, 0.6422], ["N", 0.8309, 0.678, 0.9589], ["Al", 0.9796, 0.9875, 0.7239], ["N", 0.3831, 0.6098, 0.8005], ["Al", 0.4567, 0.6223, 0.8833], ["N", 0.9929, 0.7109, 0.9076], ["O", 0.0014, 0.5929, 0.7406], ["Al", 0.1535, 0.0694, 0.8778], ["Al", 0.2719, 0.9003, 0.8356], ["N", 0.0715, 0.8938, 0.74], ["Al", 0.6249, 0.9931, 0.8305], ["O", 0.8233, 0.6808, 0.6431], ["N", 0.8065, 0.8359, 0.9107], ["Al", 0.3419, 0.0329, 0.9352], ["Al", 0.3453, 0.1831, 0.8227], ["Al", 0.3455, 0.4994, 0.9492], ["O", 0.6504, 0.3372, 0.9641], ["N", 0.7105, 0.3626, 0.6459], ["N", 0.7205, 0.4343, 0.7812], ["N", 0.4998, 0.9977, 0.6438], ["O", 0.7622, 0.649, 0.7455], ["O", 0.4571, 0.1028, 0.6958], ["Al", 0.055, 0.8739, 0.9362], ["Al", 0.8774, 0.5457, 0.9338], ["O", 0.3057, 0.166, 0.727], ["Al", 0.935, 0.3196, 0.8167], ["N", 0.5113, 0.5193, 0.6444], ["O", 0.0429, 0.2716, 0.9124], ["O", 0.99, 0.697, 0.794], ["N", 0.0392, 0.5111, 0.6463], ["Al", 0.0911, 0.8986, 0.782], ["N", 0.2425, 0.8321, 0.6934], ["N", 0.2797, 0.52, 0.862], ["Si", 0.7069, 0.2714, 0.7744], ["O", 0.336, 0.6453, 0.6447], ["O", 0.8246, 0.1715, 0.6427], ["N", 0.496, 0.2096, 0.9168], ["O", 0.6664, 0.8271, 0.9636], ["N", 0.6932, 0.0238, 0.6992], ["O", 0.1595, 0.577, 0.9113], ["N", 0.1799, 0.8448, 0.9603], ["Al", 0.1986, 0.4352, 0.8975], ["N", 0.618, 0.14, 0.802], ["O", 0.3463, 0.1757, 0.9651], ["O", 0.1247, 0.2015, 0.8569], ["Si", 0.8034, 0.8213, 0.9475], ["N", 0.9472, 0.1615, 0.8068], ["N", 0.9927, 0.0046, 0.6425], ["N", 0.8967, 0.3436, 0.7754], ["O", 0.9884, 0.9315, 0.8632], ["Al", 0.2114, 0.3669, 0.8363], ["Al", 0.2591, 0.9605, 0.7235], ["Al", 0.192, 0.4821, 0.6662], ["N", 0.9705, 0.9792, 0.9603], ["Al", 0.466, 0.8471, 0.9355], ["Al", 0.7262, 0.9401, 0.8949], ["Al", 0.9507, 0.0523, 0.8398], ["O", 0.12, 0.4473, 0.8166], ["N", 0.3794, 0.4718, 0.9117], ["Al", 0.1641, 0.7277, 0.8911], ["Al", 0.4698, 0.1933, 0.877], ["Si", 0.4263, 0.37, 0.6669], ["N", 0.4953, 0.7051, 0.7031], ["Al", 0.9981, 0.2418, 0.7697], ["Al", 0.8477, 0.8494, 0.6596], ["N", 0.5883, 0.1202, 0.865], ["N", 0.8472, 0.3649, 0.846], ["N", 0.838, 0.8329, 0.7005], ["N", 0.822, 0.361, 0.915], ["Al", 0.499, 0.2612, 0.7195], ["N", 0.0026, 0.5157, 0.9609], ["Al", 0.2733, 0.639, 0.8321], ["N", 0.5892, 0.1934, 0.7458], ["N", 0.9011, 0.3341, 0.6999], ["Al", 0.8622, 0.345, 0.6599]]}, "structure_after_r2scan": {"lattice_angstrom": [[9.228, 5.328, 0.0], [-9.228, 5.328, 0.0], [0.0, 0.0, 45.201]], "sites_fractional": [["Si", 0.0105, 0.5054, 0.6077], ["Si", 0.1681, 0.8397, 0.6058], ["Si", 0.9991, 0.9985, 0.6056], ["Si", 0.1628, 0.3298, 0.605], ["Si", 0.3333, 0.6642, 0.6065], ["Si", 0.3346, 0.1727, 0.6093], ["Si", 0.5035, 0.5013, 0.6066], ["Si", 0.6674, 0.8339, 0.6058], ["Si", 0.4976, 0.9994, 0.6067], ["Si", 0.6755, 0.3367, 0.6087], ["Si", 0.8341, 0.6676, 0.6053], ["Si", 0.8318, 0.1655, 0.6047], ["C", 0.1714, 0.6702, 0.5927], ["C", 0.3353, 0.0068, 0.5928], ["C", 0.1676, 0.1668, 0.5926], ["C", 0.3326, 0.4976, 0.5929], ["C", 0.4991, 0.831, 0.5928], ["C", 0.5045, 0.3347, 0.5943], ["C", 0.6673, 0.6676, 0.5921], ["C", 0.8324, 0.0001, 0.5918], ["C", 0.6666, 0.1671, 0.5925], ["C", 0.84, 0.5035, 0.5932], ["C", 0.9983, 0.8326, 0.5914], ["C", 0.9991, 0.3337, 0.5925], ["Si", 0.1674, 0.6671, 0.5508], ["Si", 0.334, 0.0023, 0.5511], ["Si", 0.1673, 0.1664, 0.5507], ["Si", 0.3331, 0.4995, 0.5506], ["Si", 0.4994, 0.8325, 0.5507], ["Si", 0.5007, 0.3327, 0.5515], ["Si", 0.6667, 0.6668, 0.5504], ["Si", 0.8326, 0.9997, 0.5503], ["Si", 0.6661, 0.167, 0.5508], ["Si", 0.835, 0.5008, 0.5511], ["Si", 0.9994, 0.8328, 0.5503], ["Si", 0.9993, 0.3335, 0.5504], ["C", 0.1667, 0.5, 0.5368], ["C", 0.3333, 0.8333, 0.5368], ["C", 0.1667, 1.0, 0.5368], ["C", 0.3333, 0.3333, 0.5368], ["C", 0.5, 0.6667, 0.5368], ["C", 0.5, 0.1667, 0.5368], ["C", 0.6667, 0.5, 0.5368], ["C", 0.8333, 0.8333, 0.5368], ["C", 0.6667, 1.0, 0.5368], ["C", 0.8333, 0.3333, 0.5368], ["C", 0.0, 0.6667, 0.5368], ["C", 0.0, 0.1667, 0.5368], ["Si", 0.1667, 0.5, 0.4949], ["Si", 0.3333, 0.8333, 0.4949], ["Si", 0.1667, 1.0, 0.4949], ["Si", 0.3333, 0.3333, 0.4949], ["Si", 0.5, 0.6667, 0.4949], ["Si", 0.5, 0.1667, 0.4949], ["Si", 0.6667, 0.5, 0.4949], ["Si", 0.8333, 0.8333, 0.4949], ["Si", 0.6667, 1.0, 0.4949], ["Si", 0.8333, 0.3333, 0.4949], ["Si", 0.0, 0.6667, 0.4949], ["Si", 0.0, 0.1667, 0.4949], ["C", 0.1667, 0.6667, 0.4809], ["C", 0.3333, 0.0, 0.4809], ["C", 0.1667, 0.1667, 0.4809], ["C", 0.3333, 0.5, 0.4809], ["C", 0.5, 0.8333, 0.4809], ["C", 0.5, 0.3333, 0.4809], ["C", 0.6667, 0.6667, 0.4809], ["C", 0.8333, 0.0, 0.4809], ["C", 0.6667, 0.1667, 0.4809], ["C", 0.8333, 0.5, 0.4809], ["C", 0.0, 0.8333, 0.4809], ["C", 0.0, 0.3333, 0.4809], ["Si", 0.1667, 0.6667, 0.4391], ["Si", 0.3333, 0.0, 0.4391], ["Si", 0.1667, 0.1667, 0.4391], ["Si", 0.3333, 0.5, 0.4391], ["Si", 0.5, 0.8333, 0.4391], ["Si", 0.5, 0.3333, 0.4391], ["Si", 0.6667, 0.6667, 0.4391], ["Si", 0.8333, 0.0, 0.4391], ["Si", 0.6667, 0.1667, 0.4391], ["Si", 0.8333, 0.5, 0.4391], ["Si", 0.0, 0.8333, 0.4391], ["Si", 0.0, 0.3333, 0.4391], ["C", 1.0, 0.5, 0.4254], ["C", 0.1667, 0.8333, 0.4254], ["C", 0.0, 0.0, 0.4254], ["C", 0.1667, 0.3333, 0.4254], ["C", 0.3333, 0.6667, 0.4254], ["C", 0.3333, 0.1667, 0.4254], ["C", 0.5, 0.5, 0.4254], ["C", 0.6667, 0.8333, 0.4254], ["C", 0.5, 1.0, 0.4254], ["C", 0.6667, 0.3333, 0.4254], ["C", 0.8333, 0.6667, 0.4254], ["C", 0.8333, 0.1667, 0.4254], ["Si", 1.0, 0.5, 0.3835], ["Si", 0.1667, 0.8333, 0.3835], ["Si", 0.0, 0.0, 0.3835], ["Si", 0.1667, 0.3333, 0.3835], ["Si", 0.3333, 0.6667, 0.3835], ["Si", 0.3333, 0.1667, 0.3835], ["Si", 0.5, 0.5, 0.3835], ["Si", 0.6667, 0.8333, 0.3835], ["Si", 0.5, 1.0, 0.3835], ["Si", 0.6667, 0.3333, 0.3835], ["Si", 0.8333, 0.6667, 0.3835], ["Si", 0.8333, 0.1667, 0.3835], ["C", 0.1667, 0.6667, 0.3695], ["C", 0.3333, 0.0, 0.3695], ["C", 0.1667, 0.1667, 0.3695], ["C", 0.3333, 0.5, 0.3695], ["C", 0.5, 0.8333, 0.3695], ["C", 0.5, 0.3333, 0.3695], ["C", 0.6667, 0.6667, 0.3695], ["C", 0.8333, 0.0, 0.3695], ["C", 0.6667, 0.1667, 0.3695], ["C", 0.8333, 0.5, 0.3695], ["C", 0.0, 0.8333, 0.3695], ["C", 0.0, 0.3333, 0.3695], ["H", 0.1667, 0.6667, 0.3458], ["H", 0.3333, 0.0, 0.3458], ["H", 0.1667, 0.1667, 0.3458], ["H", 0.3333, 0.5, 0.3458], ["H", 0.5, 0.8333, 0.3458], ["H", 0.5, 0.3333, 0.3458], ["H", 0.6667, 0.6667, 0.3458], ["H", 0.8333, 0.0, 0.3458], ["H", 0.6667, 0.1667, 0.3458], ["H", 0.8333, 0.5, 0.3458], ["H", 0.0, 0.8333, 0.3458], ["H", 0.0, 0.3333, 0.3458], ["Si", 0.9988, 0.5, 0.9994], ["Si", 0.168, 0.8349, 0.9989], ["Si", 0.9925, 0.9926, 0.9991], ["Si", 0.162, 0.3279, 0.9995], ["Si", 0.3366, 0.6677, 0.9997], ["Si", 0.3317, 0.1635, 0.0015], ["Si", 0.4998, 0.495, 0.0025], ["Si", 0.664, 0.8313, 0.0008], ["Si", 0.5003, 0.0007, 0.9971], ["Si", 0.6634, 0.3317, 0.0008], ["Si", 0.8328, 0.6639, 0.9984], ["Si", 0.8316, 0.1707, 0.9999], ["C", 0.1677, 0.6669, 0.0133], ["C", 0.3341, 0.9987, 0.0137], ["C", 0.1621, 0.1612, 0.0133], ["C", 0.3322, 0.498, 0.0137], ["C", 0.5002, 0.8346, 0.0133], ["C", 0.4983, 0.3301, 0.0155], ["C", 0.6665, 0.665, 0.0138], ["C", 0.8305, 0.0007, 0.0132], ["C", 0.664, 0.1657, 0.0136], ["C", 0.8314, 0.4985, 0.0133], ["C", 0.9984, 0.8304, 0.0134], ["C", 0.9994, 0.3338, 0.014], ["Si", 0.1669, 0.6668, 0.0552], ["Si", 0.3337, 0.9994, 0.0554], ["Si", 0.1652, 0.165, 0.0554], ["Si", 0.3326, 0.4997, 0.0556], ["Si", 0.4999, 0.8341, 0.0554], ["Si", 0.4998, 0.3324, 0.0565], ["Si", 0.6671, 0.6664, 0.0557], ["Si", 0.833, 0.0005, 0.0554], ["Si", 0.6657, 0.166, 0.0554], ["Si", 0.8332, 0.5, 0.0554], ["Si", 0.9998, 0.8327, 0.0552], ["Si", 0.9999, 0.3336, 0.0555], ["C", 0.1667, 0.5, 0.0695], ["C", 0.3333, 0.8333, 0.0695], ["C", 0.1667, 1.0, 0.0695], ["C", 0.3333, 0.3333, 0.0695], ["C", 0.5, 0.6667, 0.0695], ["C", 0.5, 0.1667, 0.0695], ["C", 0.6667, 0.5, 0.0695], ["C", 0.8333, 0.8333, 0.0695], ["C", 0.6667, 1.0, 0.0695], ["C", 0.8333, 0.3333, 0.0695], ["C", 0.0, 0.6667, 0.0695], ["C", 0.0, 0.1667, 0.0695], ["Si", 0.1667, 0.5, 0.1114], ["Si", 0.3333, 0.8333, 0.1114], ["Si", 0.1667, 1.0, 0.1114], ["Si", 0.3333, 0.3333, 0.1114], ["Si", 0.5, 0.6667, 0.1114], ["Si", 0.5, 0.1667, 0.1114], ["Si", 0.6667, 0.5, 0.1114], ["Si", 0.8333, 0.8333, 0.1114], ["Si", 0.6667, 1.0, 0.1114], ["Si", 0.8333, 0.3333, 0.1114], ["Si", 0.0, 0.6667, 0.1114], ["Si", 0.0, 0.1667, 0.1114], ["C", 0.1667, 0.6667, 0.1254], ["C", 0.3333, 0.0, 0.1254], ["C", 0.1667, 0.1667, 0.1254], ["C", 0.3333, 0.5, 0.1254], ["C", 0.5, 0.8333, 0.1254], ["C", 0.5, 0.3333, 0.1254], ["C", 0.6667, 0.6667, 0.1254], ["C", 0.8333, 0.0, 0.1254], ["C", 0.6667, 0.1667, 0.1254], ["C", 0.8333, 0.5, 0.1254], ["C", 0.0, 0.8333, 0.1254], ["C", 0.0, 0.3333, 0.1254], ["Si", 0.1667, 0.6667, 0.1671], ["Si", 0.3333, 0.0, 0.1671], ["Si", 0.1667, 0.1667, 0.1671], ["Si", 0.3333, 0.5, 0.1671], ["Si", 0.5, 0.8333, 0.1671], ["Si", 0.5, 0.3333, 0.1671], ["Si", 0.6667, 0.6667, 0.1671], ["Si", 0.8333, 0.0, 0.1671], ["Si", 0.6667, 0.1667, 0.1671], ["Si", 0.8333, 0.5, 0.1671], ["Si", 0.0, 0.8333, 0.1671], ["Si", 0.0, 0.3333, 0.1671], ["C", 1.0, 0.5, 0.1809], ["C", 0.1667, 0.8333, 0.1809], ["C", 0.0, 0.0, 0.1809], ["C", 0.1667, 0.3333, 0.1809], ["C", 0.3333, 0.6667, 0.1809], ["C", 0.3333, 0.1667, 0.1809], ["C", 0.5, 0.5, 0.1809], ["C", 0.6667, 0.8333, 0.1809], ["C", 0.5, 1.0, 0.1809], ["C", 0.6667, 0.3333, 0.1809], ["C", 0.8333, 0.6667, 0.1809], ["C", 0.8333, 0.1667, 0.1809], ["Si", 1.0, 0.5, 0.2228], ["Si", 0.1667, 0.8333, 0.2228], ["Si", 0.0, 0.0, 0.2228], ["Si", 0.1667, 0.3333, 0.2228], ["Si", 0.3333, 0.6667, 0.2228], ["Si", 0.3333, 0.1667, 0.2228], ["Si", 0.5, 0.5, 0.2228], ["Si", 0.6667, 0.8333, 0.2228], ["Si", 0.5, 1.0, 0.2228], ["Si", 0.6667, 0.3333, 0.2228], ["Si", 0.8333, 0.6667, 0.2228], ["Si", 0.8333, 0.1667, 0.2228], ["C", 0.1667, 0.6667, 0.2368], ["C", 0.3333, 0.0, 0.2368], ["C", 0.1667, 0.1667, 0.2368], ["C", 0.3333, 0.5, 0.2368], ["C", 0.5, 0.8333, 0.2368], ["C", 0.5, 0.3333, 0.2368], ["C", 0.6667, 0.6667, 0.2368], ["C", 0.8333, 0.0, 0.2368], ["C", 0.6667, 0.1667, 0.2368], ["C", 0.8333, 0.5, 0.2368], ["C", 0.0, 0.8333, 0.2368], ["C", 0.0, 0.3333, 0.2368], ["H", 0.1667, 0.6667, 0.2604], ["H", 0.3333, 0.0, 0.2604], ["H", 0.1667, 0.1667, 0.2604], ["H", 0.3333, 0.5, 0.2604], ["H", 0.5, 0.8333, 0.2604], ["H", 0.5, 0.3333, 0.2604], ["H", 0.6667, 0.6667, 0.2604], ["H", 0.8333, 0.0, 0.2604], ["H", 0.6667, 0.1667, 0.2604], ["H", 0.8333, 0.5, 0.2604], ["H", 0.0, 0.8333, 0.2604], ["H", 0.0, 0.3333, 0.2604], ["Al", 0.8533, 0.7096, 0.8149], ["N", 0.1616, 0.3252, 0.9615], ["N", 0.278, 0.9807, 0.7977], ["N", 0.1649, 0.0423, 0.9177], ["N", 0.05, 0.1369, 0.6995], ["N", 0.3111, 0.3977, 0.6906], ["N", 0.2902, 0.0437, 0.8569], ["Al", 0.5059, 0.6723, 0.6609], ["N", 0.8116, 0.6136, 0.852], ["N", 0.9448, 0.8968, 0.8033], ["Al", 0.9651, 0.3347, 0.9396], ["N", 0.5238, 0.7893, 0.8994], ["Al", 0.4851, 0.32, 0.9442], ["Si", 0.5501, 0.6851, 0.8116], ["O", 0.2877, 0.2869, 0.8085], ["N", 0.877, 0.044, 0.7472], ["Al", 0.4438, 0.0026, 0.7775], ["Si", 0.9865, 0.4956, 0.7098], ["N", 0.7819, 0.0225, 0.859], ["O", 0.1698, 0.3196, 0.7548], ["N", 0.1711, 0.8512, 0.6423], ["Al", 0.914, 0.5096, 0.7752], ["Al", 0.4586, 0.9007, 0.8792], ["Al", 0.9074, 0.7025, 0.7227], ["N", 0.6695, 0.8365, 0.6456], ["Al", 0.8818, 0.7499, 0.8839], ["Al", 0.6427, 0.2377, 0.8356], ["N", 0.4712, 0.4423, 0.7531], ["Al", 0.9328, 0.5384, 0.8529], ["Al", 0.549, 0.0325, 0.7198], ["Al", 0.7742, 0.195, 0.8826], ["N", 0.4115, 0.832, 0.8399], ["O", 0.7117, 0.0666, 0.914], ["N", 0.5048, 0.0047, 0.9586], ["N", 0.6457, 0.861, 0.8026], ["N", 0.1284, 0.679, 0.8503], ["O", 0.1657, 0.5478, 0.7028], ["Al", 0.0954, 0.1503, 0.938], ["Al", 0.1761, 0.6627, 0.9473], ["Al", 0.3399, 0.9625, 0.6644], ["Al", 0.3281, 0.4224, 0.7799], ["Al", 0.66, 0.1809, 0.9373], ["Al", 0.682, 0.8425, 0.7113], ["Al", 0.1279, 0.153, 0.6611], ["N", 0.3446, 0.6652, 0.9606], ["O", 0.8306, 0.1954, 0.9639], ["Si", 0.6405, 0.5167, 0.7693], ["N", 0.6523, 0.6019, 0.8023], ["Al", 0.2138, 0.2591, 0.7208], ["Al", 0.6177, 0.5053, 0.8401], ["Al", 0.7326, 0.5063, 0.6683], ["Al", 0.4809, 0.5139, 0.7155], ["N", 0.9166, 0.5921, 0.6905], ["Al", 0.8269, 0.9599, 0.7871], ["N", 0.3225, 0.8626, 0.9096], ["N", 0.5177, 0.3071, 0.8431], ["O", 0.56, 0.6341, 0.8499], ["N", 0.3936, 0.8865, 0.7429], ["Al", 0.0878, 0.6968, 0.6663], ["Al", 0.6615, 0.004, 0.6584], ["Al", 0.8814, 0.1486, 0.7104], ["Al", 0.3255, 0.7307, 0.7148], ["O", 0.4873, 0.4714, 0.9658], ["N", 0.5633, 0.4107, 0.6943], ["N", 0.3232, 0.1943, 0.6491], ["O", 0.1483, 0.3189, 0.6425], ["N", 0.8314, 0.671, 0.9593], ["Al", 0.9774, 0.9737, 0.7237], ["N", 0.3751, 0.5868, 0.8013], ["Al", 0.4523, 0.6039, 0.8838], ["N", 0.9906, 0.6962, 0.9084], ["O", 0.995, 0.5746, 0.7411], ["Al", 0.147, 0.049, 0.8779], ["Al", 0.2642, 0.8785, 0.8359], ["N", 0.0658, 0.8762, 0.74], ["Al", 0.6187, 0.9724, 0.8311], ["O", 0.8228, 0.6733, 0.6431], ["N", 0.8007, 0.818, 0.9109], ["Al", 0.3386, 0.0195, 0.9359], ["Al", 0.338, 0.1612, 0.8231], ["Al", 0.3412, 0.4897, 0.9495], ["O", 0.6476, 0.3302, 0.9639], ["N", 0.71, 0.3554, 0.6458], ["N", 0.715, 0.4165, 0.7806], ["N", 0.499, 0.9906, 0.644], ["O", 0.7527, 0.6332, 0.7452], ["O", 0.4472, 0.085, 0.6964], ["Al", 0.0501, 0.8596, 0.9367], ["Al", 0.8738, 0.5308, 0.9343], ["O", 0.2985, 0.1504, 0.7271], ["Al", 0.9278, 0.2971, 0.817], ["N", 0.5127, 0.5127, 0.645], ["O", 0.0393, 0.255, 0.9121], ["O", 0.9835, 0.6757, 0.7945], ["N", 0.038, 0.5047, 0.6465], ["Al", 0.0833, 0.8769, 0.7823], ["N", 0.2385, 0.8151, 0.6936], ["N", 0.2761, 0.4995, 0.8624], ["Si", 0.6997, 0.2525, 0.7746], ["O", 0.336, 0.638, 0.6451], ["O", 0.8216, 0.1638, 0.6427], ["N", 0.4925, 0.1965, 0.917], ["O", 0.6655, 0.8198, 0.9637], ["N", 0.6886, 0.0109, 0.6993], ["O", 0.1559, 0.5587, 0.9119], ["N", 0.179, 0.8367, 0.9607], ["Al", 0.1952, 0.4177, 0.8979], ["N", 0.6105, 0.1202, 0.802], ["O", 0.343, 0.1685, 0.965], ["O", 0.1186, 0.1796, 0.8566], ["Si", 0.801, 0.8112, 0.9477], ["N", 0.9383, 0.1385, 0.8067], ["N", 0.9905, 0.9972, 0.6427], ["N", 0.8888, 0.3222, 0.7756], ["O", 0.9825, 0.9097, 0.8632], ["Al", 0.2057, 0.3463, 0.8367], ["Al", 0.2543, 0.9447, 0.7237], ["Al", 0.1901, 0.474, 0.6662], ["N", 0.9673, 0.9701, 0.9603], ["Al", 0.4653, 0.8364, 0.9359], ["Al", 0.7205, 0.9224, 0.895], ["Al", 0.9437, 0.0307, 0.8398], ["O", 0.112, 0.4247, 0.8176], ["N", 0.3764, 0.454, 0.9124], ["Al", 0.1585, 0.7086, 0.8915], ["Al", 0.4633, 0.1718, 0.8775], ["Si", 0.424, 0.3618, 0.667], ["N", 0.4946, 0.6937, 0.7039], ["Al", 0.9892, 0.2198, 0.7698], ["Al", 0.8456, 0.8412, 0.6595], ["N", 0.5818, 0.0987, 0.8655], ["N", 0.8388, 0.3421, 0.8461], ["N", 0.8348, 0.8196, 0.7004], ["N", 0.8212, 0.3461, 0.9152], ["Al", 0.492, 0.2458, 0.7199], ["N", 0.0018, 0.5079, 0.9611], ["Al", 0.266, 0.6175, 0.8328], ["N", 0.5823, 0.177, 0.7459], ["N", 0.8971, 0.321, 0.6997], ["Al", 0.8603, 0.3369, 0.6597]]}, "definitions": "The barrier for holes is the channel's valence edge less the insulator's, and that for electrons is the insulator's conduction edge less the channel's. By our own rule, the glass's valence edge passes over one filled level for every 20 anions, which in oxides usually puts it 0.2 to 0.7 eV under the highest, and with nitrogen can put it further. Its conduction edge passes over up to as many empty levels that are spread over fewer than ten atoms.", "run_times": ["r²SCAN and HSE06 on the channel's crystal (8 atoms): 8 s on 16 vCPUs (Intel Xeon).", "melt, quench and vibrations of the glass with PET-MAD, 6 runs (131 atoms): 1,209 to 3,843 s each on 4 vCPUs (AMD EPYC, Intel Xeon).", "r²SCAN relaxation of the glass in the DFT code, 6 runs (131 atoms): 107 to 351 s each on 16 vCPUs (AMD EPYC, Intel Xeon).", "levels of the glass in the DFT code, once with HSE06 and twice with dielectric-dependent PBE0, 6 runs (131 atoms): 126 to 212 s each on 16 vCPUs (AMD EPYC, Intel Xeon).", "melt and quench of the insulator on the channel with PET-MAD, 10 runs (308 atoms): 922 to 2,103 s each on 16 vCPUs (AMD EPYC, Intel Xeon).", "r²SCAN relaxation of the stack in the DFT code, 10 runs (404 atoms): 132 to 825 s each on 16 vCPUs (AMD EPYC, Intel Xeon)."]}